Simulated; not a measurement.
{"film": "Ni", "face": "Ni(111)", "precursor": "NiCp2", "co_reactants": ["chd"], "abbreviations": {"chd": "1,3-cyclohexadiene, C6H8", "CpH": "cyclopentadiene, C5H6", "Cp": "cyclopentadienyl, C5H5", "C6H6": "benzene, C6H6"}, "about": "A calculated cycle of thermal atomic layer deposition (ALD), in growth on one face of the film itself, so it says nothing of nucleation on another material. Its values are calculated, and use a measurement only where they say so. The precursor and the process may never have been tried, and volatility wasn't calculated. * marks an adsorbed species, (g) a gas and (s) a solid. Formulas show which atoms are joined, and no multiple bonds.", "caveat": "In rev-vdW-DF2's tests of this slab with Cl, CO and an adatom, a finer k-mesh than the energies' moved an energy of adsorption by up to 0.01 eV (0.8%), a wider cell (where the site was the same) by 0.007 eV (0.4%), and more held layers by 0.01 eV (0.6%), where the percentages are of those energies' mean size. r²SCAN+rVV10 makes the clean slab a stronger magnet than rev-vdW-DF2 does (0.81 μB an atom against 0.65), and can stand apart on it: counted from CH₄ and H₂, it puts a C atom 0.48 eV higher, against at most 0.13 on the pure metals without spin.", "series": ["Thermal ALD on Ni(111) with chd, in which the metal's precursor changes", "Thermal ALD on Ni(111) from NiCp2, in which the co-reactant changes", "Thermal ALD from NiCp2 and chd, in which the film or its face changes"], "conditions": "NiCp2 at 10 Pa for 2 s, then chd at 100 Pa for 10 s, each followed by 5 s in vacuum.", "method": {"slab": "The slab was cut from the crystal at rev-vdW-DF2's lattice (a = 3.497 Å), and is 6.1 Å thick, with its lowest 50% of atoms held. It's a magnet in rev-vdW-DF2, with up to 0.7 μB on an atom, and the learned potentials that proposed its structures take no spin.", "dft": "Plane-wave PAW DFT in our DFT code. Each adsorbed fragment and each step was calculated alone on a slab about 11 to 14 Å wide. Learned potentials proposed poses and paths, and rev-vdW-DF2 gave the structures and the adsorbates' harmonic vibrations. r²SCAN+rVV10, optB88-vdW and RPBE are single points on those. optB88-vdW is close kin to rev-vdW-DF2, so their agreement shows little. RPBE has no dispersion, and can leave a molecule unbound on those structures, which acts as a false barrier to its landing, so its kinetics means little for bulky precursors.", "network": "The steps were listed by rule: the loss of each ligand, the scissions of small fragments, chosen transfers of H and of ligands, and the ways to volatile products. A step outside that list may be faster. A metal complex or silane that any of our cycles doses is taken only in the pose in which it lands, even where a step makes it on the face. Some have a form that is lower by 0.2 to about 2 eV, so such a step can be far too slow. A larger ligand breaks down only by the one or two routes that a rough search with the learned potential PET-MAD found easiest, and takes H in one order. That choice matters: for one Ru precursor, adding other cycles' carbon fragments cut the growth 7 to 600 times, and the precursor's own deposition thousands of times.", "rates": "Harmonic transition-state theory, on the adsorbates' own modes less a saddle's lowest, with those under 50 cm⁻¹ raised to that, and ideal gases with their full entropy. There's no tunnelling, and equivalent paths count once. Diffusion and a molecule's landing in its adsorbed state are assumed to have no barrier. An atom joins or leaves a solid, with no barrier, as a bare adatom. On a flat face a lone one usually lies well above the solid, so the last ligand may leave more easily at a real step or island. A metal atom can also do so with one of the face's O, as at a kink, and in a further run with one halogen. Either can give etching, which may or may not be real. Where DFT's layers of a compound film's own elements, or of Al or Zn, gather into islands, atoms also pass straight between those and the solids, which can speed etching as well as growth, though a step's values are a lone adatom's. Other atoms first have to leave theirs.", "simulation": "Our own mean-field rate equations, with 15 sites a nm² and nothing fitted to measurements, ran from the clean face for up to 100 cycles. Residues can go on building up for thousands, so even a growth that isn't marked as still changing may later fall, or stop. By-products never return, one with a metal, Si or B but no C or H leaves no faster than its vapour pressure in that functional allows (where it isn't also a reactant, and the calculated solids and 100 Pa of O2 can make it up; RPBE's is often many powers of ten above the others', and can give false etching), and the face keeps its structure. In a cycle, residues stay on top and block the face, and a solid that their chemical potentials favour is only noted. The precursor was also run by itself, on the steps that all its cycles on this face share, and once more with its metal's carbides, nitrides, oxides and phosphides free to grow and one atomic layer of the film within reach. Any carbon of its own can also become graphite, with no barrier, in a third such run, and in no other. In those three its own O, and its N except on a nitride, are crowded as its other fragments are. No other solid has a surface of its own, so the model can miss the growth of an oxide that ends a real window. The cycles ended sooner only where they repeated exactly, or were very slow to integrate. Any others are marked as still changing if their deposit varied by over 5% plus 0.005 atoms a nm² in the last 30, unless they swing. A swing's mean can depend on the time steps. Bare foreign adatoms that are under 1e-20 a site name no solid, unless the face also holds islands of them, or bare carbon chains.", "crowding": "A fragment's binding weakens as in DFT's layers of it, or of one with the same two or more atoms other than H, and steeply beyond the densest, which a small cell can make too sharp for a large ligand. Any other, and NH3, is raised by the layer's spreading pressure times its van der Waals footprint, and if it's volatile by at most its binding. Any attraction in DFT's layers is left out, unless single atoms gather into islands. A gas with a calculated vapour pressure counts as volatile above 1e-4 Pa, a sharp switch that can itself start or stop the growth. Only this cycle's own layers lend their curves, so another cycle on this face may crowd the same fragment differently. A molecule that may lie on top of the layer takes almost no room, so one that evaporates slowly can pile up past a layer. A metal complex's saddle is raised as its reactants are, and any other by the mean of its two sides. There are no hydrogen bonds between unlike species, so NH3 and H2O are hindered too much. In 5678 of our rev-vdW-DF2 calculations of a fragment or a saddle in a layer of another, made after this rule was chosen, the mean rise was 0.52 eV, and 0.80 eV by this rule, whose mean error was 0.50 eV (77% of the rises' mean size). 40% of those layers were of O, CO, Cl or F, and 75% on pure metals. A full layer can jam, since a step's products need their whole size in it, which can give a false lack of growth. Growth can be very sensitive to those sizes: making one residue 7% smaller cut one cycle's a hundredfold, and giving fragments that differ only in H their own sizes, in place of one, moved some onsets by over 200 K, in several functionals alike. The model also assumes that H crowds only H, that bare metal atoms crowd only each other, that a co-reactant's own O, N, halogen, Si, B, Al or Zn species crowd only each other (but for O beside a halide or oxide precursor), and that all the rest crowd each other. In DFT's layers those groups do crowd each other. The assumption stands in for a real layer's defects and for reactions on top of it, so the groups' amounts can add up to more than a real face holds. One further run has a single group. Where a layer was calculated in two cells, and its lone fragment binds more strongly in the wider one than in the narrower, that gain is left out, as is any smaller repulsion."}, "checks_against_measurements": ["This model missed our pass mark against published processes (70% of each outcome right, and temperatures within 50 K, better than guessing their median and 75% in order). So did an earlier version, whose cases guided its changes. It ran at its own doses, on flat faces, and is fitted to no case, but wasn't built blind to any. Growth counted, self-limited or not, at any temperature that the paper tried, unless one foreign solid stayed favoured. The figures are rev-vdW-DF2's. Its new cases are too few for a pass. Of 6 processes that grew the metal, it grew it in 3, but all of those are just old cases with one more dose. In 6 that grew an oxide or a nitride, it grew no metal, but nothing else either. For 7 precursors, its temperatures of decomposition were a mean 219 K from the published ones (42% of the absolute temperature; +162 K with its sign), or 120 K (23%; +40 K) if their carbon can become graphite, against 85 K for guessing their median. Many of the published ones are only upper bounds, and one is disputed. On the old cases, which are no test of the changes, it grew the metal in 19 of the 24 that did (RPBE in 4, and rev-vdW-DF2 in 2 if every adsorbate crowds every other), and wrongly in 3 of the 11 that didn't. It was off by 78 K (16%; +58 K) in 18 lowest reported temperatures of growth, against 47 K for guessing, and by 267 K (50%; +255 K) in 8 of decomposition, or 126 K (24%; +37 K) with graphite, against 86 K. Temperatures outside 50 to 650 °C count as those ends, and without graphite 9 of the 15 precursors didn't decompose below 650 °C. Most of the processes that grew the metal burn the ligands of Ru, Rh or Ir, and none confirms the model's growth from a chloride, or of a silicide or an aluminide.", "The model also missed our pass mark on published processes for Co, Cu, Ni, Pt, W and four nitrides, with no silicide or aluminide among them. They were listed beforehand, but the model was then changed after runs on closely related cycles, and a few weren't calculated. In rev-vdW-DF2 it grew the metal in 13 of 15 that did (7 if every adsorbate crowds every other, and 4 in RPBE), though two of those were only a Cu precursor's own decomposition. The count stayed at 13 until more of nitrogen's steps were added, which made it 14, but that came after these results had been seen, so the gain is no test. It grew the metal in just 2 of 12 more that had been set aside as poorer tests. It grew a conducting nitride in 2 of 10 that did, and only from 450 °C. Of 28 that gave an oxide, another nitride or nothing, it wrongly grew the conductor in 11 (4 with that crowding), and nothing in 14. With O₂ or O₃ as the only co-reactant, all 12 processes of Co, Cu, Ni and W really gave oxides, but it gave the metal in 7. It was off by a mean 122 K (23% of the absolute temperature; +89 K with its sign) in 11 lowest reported temperatures of growth, most of all on the nitrides, against 79 K for guessing their median. In 11 temperatures of decomposition, many only bounds and none on Cu or Ni, it was off by 264 K (51%; +264 K), or 135 K (26%; +84 K) with graphite, against 66 K. Those figures count as 650 °C the 2 that didn't grow below that, and the 7 that didn't decompose (1 with graphite).", "Against the tabulated enthalpies of 26 whole reactions of 12 precursors (halides, carbonyls and RuO₄), for each molecule of precursor, the mean absolute error was 1.57 eV (47% of the mean size) in rev-vdW-DF2, 1.59 (47%) in r²SCAN+rVV10, 1.94 (57%) in optB88-vdW and 1.76 (52%) in RPBE. Every one was too far uphill in every method, so the methods' spread doesn't show this error. VASP repeated three of them in all but RPBE, and was a further 0.05 to 0.36 eV uphill (2% to 13% of the error). In rev-vdW-DF2, 93 differences between them of over 0.3 eV (5.1 on average) were 15% off, and 95% had the right sign. So rev-vdW-DF2 missed our pass mark (0.5 eV and 15%). For 3 that burn two precursors' ligands, the mean absolute error was 5.53 eV (8.9% of the mean size) in rev-vdW-DF2, 4.46 (7.1%) in r²SCAN+rVV10, 5.67 (9.1%) in optB88-vdW and 4.88 (7.8%) in RPBE. So rev-vdW-DF2 missed our pass mark (the same).", "Against 15 barriers of small molecules on Ru, Rh, Ir and NiAl, derived from measurements (three are those of functionals that match molecular beams, one of them RPBE), the mean absolute error was 0.41 eV (46% of the mean size) in rev-vdW-DF2, 0.50 (55%) in r²SCAN+rVV10, 0.35 (39%) in optB88-vdW and 0.16 (18%) in RPBE. On average rev-vdW-DF2 put the 7 from the gas 0.56 eV (77%) too low, the 5 splittings on the surface 0.29 eV (31%) too low and the 3 recombinations 0.28 eV (22%) too high. In rev-vdW-DF2, 29 differences between them of over 0.2 eV (0.87 on average) were 58% off, and 86% had the right sign. So rev-vdW-DF2 missed our pass mark (0.2 eV and 25%, with differences under 50% off and 85% right in sign). RPBE met it. Trends between faces are barely tested. No measured case had a halogen, a precursor or a large ligand, or was on Mo or a silicide.", "Against 9 binding energies of H, O and small molecules on Ru, Rh and Ir, derived from measurements, the mean absolute error was 0.33 eV (29% of the mean size) in rev-vdW-DF2, 0.49 (43%) in r²SCAN+rVV10, 0.33 (29%) in optB88-vdW and 0.29 (25%) in RPBE. In rev-vdW-DF2, all of them were too strong. RPBE's error is mostly that of NH₃ and two alkanes, which it binds too weakly or not at all. In rev-vdW-DF2, 7 differences between them of over 0.2 eV (0.61 on average) were 25% off, and 100% had the right sign. So rev-vdW-DF2 missed our pass mark (0.2 eV and 25%, with differences under 50% off and 85% right in sign). Trends between faces are barely tested. No measured case had a halogen, a precursor or a large ligand, or was on Mo or a compound."], "this_network": {"fragments": 67, "steps": {"with a saddle": 82, "with no saddle on their lowest proposed path": 1, "with an estimated top": 2}, "layers": 8}, "how_steps_are_given": "Each functional's list is the reaction energy and the barrier (electronic, in eV), and log10 of the rate constant per second at 200, 300 and 400 °C. All are for the bare face, and count from reactants that lie apart, so crowding changes them. A rate is the constant times each reactant's coverage, and a landing's is for one site at its dose's pressure. The bonds and the prefactor are rev-vdW-DF2's, and the prefactor goes with the electronic barrier at 300 °C. The lists of fastest steps rank only scissions, chosen transfers and desorption, and not additions or most other reverse steps, which may be faster.", "cycle": {"simulation": "rev-vdW-DF2's at 225 °C", "outcome": "self-limited growth, with solid C favoured", "its last cycle's balance for each Ni atom, to two figures, without traces but with side reactions, which an endless supply of gas can make huge": "NiCp2(g) + 3e+07 chd(g) → Ni(s) + 2.9 cyclo[CH2CH2CH2CH2CHCH](g) + 3e+07 C6H6(g) + 1.5 CpH(g) + 3e+07 H2(g)", "route": "One closed route along that cycle's net flows, for one unit of Ni. Others run beside it, so its net reaction needn't be the balance. On balance this route takes up no chd.", "net": {"reaction": "NiCp2(g) → Ni(s) + 5/3 C6H6(g)", "electronic energy, and free energy at 200, 300 and 400 °C with each gas at 1 bar, in eV": {"rev-vdW-DF2": [-2.31, -2.57, -2.63, -2.69], "r²SCAN+rVV10": [-1.95, -2.21, -2.27, -2.33], "optB88-vdW": [-2.4, -2.67, -2.73, -2.78], "RPBE": [-2.29, -2.55, -2.61, -2.67]}, "agreement": "The functionals agree on the sign at 300 °C, where they differ by up to 0.46 eV, or 18% of its mean size.", "by_other_methods": {"about": "Enthalpy at 298 K, partly from measurement. The gases and the solid's free atoms are in each method, in Gaussians, with rev-vdW-DF2's vibrations. The atoms condense by their elements' measured enthalpies of sublimation (CRC Handbook, 2000), and a compound forms from its elements in rev-vdW-DF2. It has no spin–orbit coupling, whose lowering of a heavy atom would put deposition further downhill. No rate or simulation uses it. Against the tabulated enthalpies of 12 reductions of gaseous halides and oxides by H₂, the mean absolute error was 0.46 eV (20% of the mean size) in ωB97M-V, 0.55 (23%) in ωB97M(2) and 0.35 (15%) in CCSD(T). So ωB97M-V missed our pass mark (0.5 eV and 15%). On the 26 reactions by which the slabs' methods were checked, the mean absolute error was 0.72 eV (21% of the mean size) in ωB97M-V, 0.85 (25%) in ωB97M(2) and 0.32 (9.4%) in CCSD(T). On the 3 that burn ligands, the mean absolute error was 1.68 eV (2.7% of the mean size) in ωB97M-V, 1.68 (2.7%) in ωB97M(2) and 0.32 (2.1%) in CCSD(T) (on the 1 that gave a value). No scored case had Rh or Ir. The double hybrid ωB97M(2) can break down on Ni and Co complexes: it gives 4.0 eV for Ni(CO)4 → Ni + 4 CO, over twice CCSD(T)'s 1.9. No scored case had Co.", "enthalpy_at_25_°C_eV": {"CCSD(T)": -1.44, "ωB97M-V": -2.12, "ωB97M(2)": -1.2}}}, "doses": [{"dose": "NiCp2", "sum": "NiCp2(g) + 4 CCHCHC* + 5 C2* → Ni(s) + 6 CCHCHCCHC*", "steps": [{"step": "NiCp2(g) → NiCp2*", "rev-vdW-DF2": [-1.74, 0.0, 3.8, 3.7, 3.7], "r²SCAN+rVV10": [-1.64, 0.0, 3.8, 3.7, 3.7], "optB88-vdW": [-1.64, 0.0, 3.8, 3.7, 3.7], "RPBE": [0.05, 0.05, -1.2, -1.0, -0.8]}, {"step": "NiCp2* → Ni(Cp)* + (Cp)*", "note": "Its top isn't a converged saddle, but is held where a learned potential's was.", "rev-vdW-DF2": [-1.81, 0.5, 7.1, 7.9, 8.4], "r²SCAN+rVV10": [-1.78, 0.47, 7.4, 8.1, 8.7], "optB88-vdW": [-1.85, 0.55, 6.5, 7.4, 8.0], "RPBE": [-1.52, 0.67, 5.3, 6.4, 7.2], "log10_prefactor": 12.2}, {"step": "Ni(Cp)* → Ni* + (Cp)*", "rev-vdW-DF2": [0.13, 0.41, 8.2, 8.8, 9.2], "r²SCAN+rVV10": [0.18, 0.49, 7.2, 8.0, 8.6], "optB88-vdW": [0.22, 0.5, 7.1, 7.9, 8.5], "RPBE": [0.79, 1.14, 0.3, 2.3, 3.7], "bonds_at_the_saddle": "Ni–C 2.63 Å", "log10_prefactor": 12.3}, {"step": "(Cp)* → cyclo[CCHCHCHCH]* + H*", "times": "2", "rev-vdW-DF2": [0.67, 1.19, 2.2, 4.2, 5.6], "r²SCAN+rVV10": [1.25, 1.6, 3.7, 5.1], "optB88-vdW": [0.72, 1.24, 1.6, 3.7, 5.2], "RPBE": [0.74, 1.28, 1.2, 3.4, 4.9], "bonds_at_the_saddle": "C–H 1.89 Å", "log10_prefactor": 14.7}, {"step": "cyclo[CCHCHCHCH]* → CHCHCHCHC*", "times": "2", "rev-vdW-DF2": [-0.25, 0.58, 7.0, 8.0, 8.7], "r²SCAN+rVV10": [-0.37, 0.61, 6.7, 7.7, 8.5], "optB88-vdW": [-0.23, 0.65, 6.2, 7.4, 8.2], "RPBE": [-0.17, 0.7, 5.7, 6.9, 7.8], "bonds_at_the_saddle": "C–C 1.92 Å", "log10_prefactor": 13.1}, {"step": "CHCHCHCHC* → CHCCHCHC* + H*", "times": "2", "rev-vdW-DF2": [-0.28, 0.75, 6.7, 7.9, 8.8], "r²SCAN+rVV10": [-0.09, 0.98, 4.2, 5.9, 7.0], "optB88-vdW": [-0.24, 0.76, 6.6, 7.8, 8.6], "RPBE": [-0.29, 0.72, 7.0, 8.2, 9.0], "bonds_at_the_saddle": "C–H 1.52 Å", "log10_prefactor": 14.5}, {"step": "CHCCHCHC* → CCHCHC* + CH*", "rev-vdW-DF2": [0.39, 1.11, 1.4, 3.4, 4.8], "r²SCAN+rVV10": [0.41, 1.06, 1.9, 3.8, 5.2], "optB88-vdW": [0.43, 1.18, 0.7, 2.8, 4.3], "RPBE": [0.55, 1.32, -0.8, 1.6, 3.3], "bonds_at_the_saddle": "C–C 1.93 Å", "log10_prefactor": 13.2}, {"step": "CHCCHCHC* + CH* → CHCHCCHCHC*", "rev-vdW-DF2": [0.2, 1.01, 2.2, 4.1, 5.4], "r²SCAN+rVV10": [0.0, 0.95, 2.8, 4.6, 5.8], "optB88-vdW": [0.19, 1.03, 1.9, 3.9, 5.2], "RPBE": [0.33, 1.05, 1.7, 3.7, 5.1], "bonds_at_the_saddle": "C–C 1.98 Å", "log10_prefactor": 12.9}, {"step": "CHCHCCHCHC* → CCHCHCCHC* + H*", "rev-vdW-DF2": [0.02, 0.64, 7.8, 8.8, 9.6], "r²SCAN+rVV10": [0.11, 0.7, 7.2, 8.4, 9.2], "optB88-vdW": [-0.01, 0.63, 7.9, 8.9, 9.7], "RPBE": [-0.08, 0.54, 8.8, 9.7, 10.3], "bonds_at_the_saddle": "C–H 1.75 Å", "log10_prefactor": 14.5}, {"step": "C2* + H* → CHC*", "times": "5", "rev-vdW-DF2": [-0.51, 0.79, 5.5, 6.9, 7.9], "r²SCAN+rVV10": [-0.42, 0.86, 4.7, 6.3, 7.4], "optB88-vdW": [-0.53, 0.82, 5.1, 6.6, 7.6], "RPBE": [-0.57, 0.78, 5.6, 7.0, 7.9], "bonds_at_the_saddle": "C–H 1.46 Å", "log10_prefactor": 13.8}, {"step": "CCHCHC* + CHC* → CCHCHCCHC*", "times": "5", "rev-vdW-DF2": [-0.17, 0.95, 3.1, 4.9, 6.1], "r²SCAN+rVV10": [-0.06, 1.0, 2.6, 4.4, 5.7], "optB88-vdW": [-0.3, 0.91, 3.5, 5.2, 6.4], "RPBE": [-0.37, 0.85, 4.2, 5.8, 6.9], "bonds_at_the_saddle": "C–C 2.10 Å", "log10_prefactor": 13.2}, {"step": "Ni* → Ni(s)", "reaction_energy_eV": {"rev-vdW-DF2": -1.17, "r²SCAN+rVV10": -1.26, "optB88-vdW": -1.11, "RPBE": -1.05}}]}, {"dose": "chd", "sum": "6 CCHCHCCHC* → 5/3 C6H6(g) + 4 CCHCHC* + 5 C2*", "steps": [{"step": "CCHCHCCHC* → CCHCHC* + CHC*", "times": "13/3", "rev-vdW-DF2": [0.17, 1.12, 2.0, 4.0, 5.4], "r²SCAN+rVV10": [0.06, 1.06, 2.7, 4.5, 5.8], "optB88-vdW": [0.3, 1.21, 1.1, 3.2, 4.7], "RPBE": [0.37, 1.22, 0.9, 3.1, 4.6], "bonds_at_the_saddle": "C–C 2.10 Å", "log10_prefactor": 13.8}, {"step": "CCHCHC* → 2 CHC*", "times": "1/3", "rev-vdW-DF2": [0.29, 1.38, -0.5, 2.0, 3.8], "r²SCAN+rVV10": [0.21, 1.32, 0.2, 2.5, 4.2], "optB88-vdW": [0.34, 1.45, -1.2, 1.4, 3.3], "RPBE": [0.37, 1.49, -1.6, 1.1, 3.0], "bonds_at_the_saddle": "C–C 1.98 Å", "log10_prefactor": 14.2}, {"step": "CHC* → C2* + H*", "times": "5", "rev-vdW-DF2": [0.51, 1.3, 1.0, 3.1, 4.7], "r²SCAN+rVV10": [0.42, 1.28, 1.2, 3.3, 4.8], "optB88-vdW": [0.53, 1.35, 0.4, 2.6, 4.2], "RPBE": [0.57, 1.35, 0.4, 2.7, 4.3], "bonds_at_the_saddle": "C–H 1.46 Å", "log10_prefactor": 14.5}, {"step": "CCHCHCCHC* + H* → CHCHCCHCHC*", "times": "5/3", "rev-vdW-DF2": [-0.02, 0.62, 6.8, 8.0, 8.9], "r²SCAN+rVV10": [-0.11, 0.58, 7.3, 8.4, 9.2], "optB88-vdW": [0.01, 0.64, 6.7, 7.9, 8.8], "RPBE": [0.08, 0.63, 6.8, 8.0, 8.8], "bonds_at_the_saddle": "C–H 1.75 Å", "log10_prefactor": 13.5}, {"step": "CHCHCCHCHC* + H* → CHCHCHCHCHC*", "times": "5/3", "rev-vdW-DF2": [-0.07, 0.57, 7.3, 8.3, 9.1], "r²SCAN+rVV10": [-0.1, 0.6, 6.8, 8.0, 8.8], "optB88-vdW": [-0.1, 0.6, 6.9, 8.1, 8.8], "RPBE": [-0.13, 0.57, 7.2, 8.3, 9.0], "bonds_at_the_saddle": "C–H 1.60 Å", "log10_prefactor": 13.3}, {"step": "CHCHCHCHCHC* + H* → CHCHCHCHCHCH*", "times": "5/3", "rev-vdW-DF2": [0.02, 0.62, 6.9, 8.1, 8.9], "r²SCAN+rVV10": [-0.02, 0.6, 7.2, 8.3, 9.1], "optB88-vdW": [0.0, 0.64, 6.7, 7.9, 8.8], "RPBE": [-0.03, 0.63, 6.8, 8.0, 8.9], "bonds_at_the_saddle": "C–H 1.74 Å", "log10_prefactor": 13.5}, {"step": "CHCHCHCHCHCH* → C6H6*", "times": "5/3", "rev-vdW-DF2": [-0.87, 0.26, 10.2, 10.7, 11.1], "r²SCAN+rVV10": [-0.73, 0.36, 9.1, 9.8, 10.3], "optB88-vdW": [-0.98, 0.24, 10.4, 10.9, 11.3], "RPBE": [-0.99, 0.24, 10.5, 10.9, 11.3], "bonds_at_the_saddle": "C–C 2.09 Å", "log10_prefactor": 13.0}, {"step": "C6H6* → C6H6(g)", "times": "5/3", "rev-vdW-DF2": [1.79, 1.79, -2.1, 1.2, 3.5], "r²SCAN+rVV10": [1.88, 1.88, -3.1, 0.4, 2.8], "optB88-vdW": [1.63, 1.63, -0.4, 2.6, 4.7], "RPBE": [0.01, 0.01, 13.0, 13.1, 13.1], "log10_prefactor": 16.9}]}]}, "competing_reactions": {"fastest_steps_of_each_reactant_and_ligand": {"NiCp2*": [{"step": "NiCp2* → Ni(Cp)* + (Cp)*", "values": "as above"}, {"step": "NiCp2* → Ni(cyclo[CCHCHCHCH])(Cp)* + H*", "rev-vdW-DF2": [-1.88, 0.82, 5.7, 7.0, 7.9], "r²SCAN+rVV10": [-1.97, 0.91, 4.8, 6.2, 7.3], "optB88-vdW": [-1.82, 0.93, 4.6, 6.1, 7.1], "RPBE": [-1.21, 1.05, 3.4, 5.0, 6.2], "bonds_at_the_saddle": "C–H 1.69 Å", "log10_prefactor": 14.2}, {"step": "NiCp2* + H* → Ni(Cp)* + CpH*", "note": "Its top isn't a converged saddle, but is held where a learned potential's was.", "rev-vdW-DF2": [-1.16, 5.4, 6.5, 7.3], "r²SCAN+rVV10": [-1.06, 0.61, 6.2, 7.2, 7.9], "optB88-vdW": [-1.27, 0.73, 4.9, 6.2, 7.0], "RPBE": [-1.0, 0.9, 3.1, 4.6, 5.7], "log10_prefactor": 12.5}, {"step": "NiCp2* → NiCp2(g)", "rev-vdW-DF2": [1.74, 1.74, -1.2, 2.0, 4.2], "r²SCAN+rVV10": [1.64, 1.64, 0.0, 2.9, 4.9], "optB88-vdW": [1.64, 1.64, -0.1, 2.9, 4.9], "RPBE": [-0.05, 0.0, 13.0, 13.1, 13.1], "log10_prefactor": 17.3}], "chd*": [{"step": "chd* → cyclo[CH2CHCHCHCHCH]* + H*", "rev-vdW-DF2": [-0.55, 0.15, 12.5, 12.6, 12.6], "r²SCAN+rVV10": [-0.64, 0.11, 12.8, 12.9, 12.9], "optB88-vdW": [-0.47, 0.26, 11.3, 11.6, 11.8], "RPBE": [-0.35, 0.3, 10.8, 11.2, 11.5], "bonds_at_the_saddle": "C–H 1.38 Å", "log10_prefactor": 13.8}, {"step": "chd* → chd(g)", "rev-vdW-DF2": [1.8, 1.8, -1.3, 2.0, 4.3], "r²SCAN+rVV10": [1.96, 1.96, -3.0, 0.6, 3.1], "optB88-vdW": [1.71, 1.71, -0.4, 2.7, 4.9], "RPBE": [0.13, 0.13, 13.0, 13.1, 13.1], "log10_prefactor": 17.8}], "(Cp)*": [{"step": "(Cp)* → CHCHCHCHCH*", "rev-vdW-DF2": [0.52, 0.9, 3.6, 5.2, 6.3], "r²SCAN+rVV10": [0.49, 0.91, 3.6, 5.1, 6.3], "optB88-vdW": [0.61, 0.97, 2.9, 4.6, 5.8], "RPBE": [0.7, 1.02, 2.4, 4.2, 5.4], "bonds_at_the_saddle": "C–C 2.04 Å", "log10_prefactor": 13.2}, {"step": "(Cp)* → cyclo[CCHCHCHCH]* + H*", "values": "as above"}]}, "the_precursor_alone": {"about": "One dose and purge of the precursor on the clean face at 400 °C, in rev-vdW-DF2's simulation.", "gases_given_off_less_taken_up_per_nm2": {"H2(g)": 4.8, "NiCp2(g)": -1.7, "C2H2(g)": 0.012}, "left_on_each_nm2": {"CCHCHC*": 1.9, "CCHCCHC*": 0.88, "CCHC*": 0.85, "CHCCHC*": 0.72}, "one_of_its_routes": "NiCp2(g) → Ni(s) + 2 CCHCCHC* + 3 H2(g)", "steps": [{"step": "NiCp2(g) → NiCp2*", "values": "as above"}, {"step": "NiCp2* → Ni(Cp)* + (Cp)*", "values": "as above"}, {"step": "Ni(Cp)* → Ni* + (Cp)*", "values": "as above"}, {"step": "(Cp)* → CHCHCHCHCH*", "times": "2", "values": "as above"}, {"step": "CHCHCHCHCH* → CHCHCCHCH* + H*", "times": "2", "rev-vdW-DF2": [-0.2, 0.35, 10.6, 11.0, 11.4], "r²SCAN+rVV10": [-0.29, 0.24, 11.8, 12.1, 12.2], "optB88-vdW": [-0.19, 0.39, 10.2, 10.7, 11.1], "RPBE": [-0.16, 0.39, 10.1, 10.7, 11.1], "bonds_at_the_saddle": "C–H 1.65 Å", "log10_prefactor": 14.1}, {"step": "CHCHCCHCH* → CHCHCCHC* + H*", "times": "2", "rev-vdW-DF2": [0.1, 0.72, 6.6, 7.8, 8.6], "r²SCAN+rVV10": [0.14, 0.75, 6.3, 7.5, 8.4], "optB88-vdW": [0.15, 0.77, 6.0, 7.3, 8.2], "RPBE": [0.17, 0.8, 5.7, 7.0, 7.9], "bonds_at_the_saddle": "C–H 1.79 Å", "log10_prefactor": 14.1}, {"step": "CHCHCCHC* → CCHCCHC* + H*", "times": "2", "rev-vdW-DF2": [0.12, 0.75, 6.4, 7.6, 8.4], "r²SCAN+rVV10": [0.19, 0.8, 5.8, 7.1, 8.0], "optB88-vdW": [0.17, 0.81, 5.8, 7.1, 8.0], "RPBE": [0.2, 0.84, 5.4, 6.8, 7.8], "bonds_at_the_saddle": "C–H 1.80 Å", "log10_prefactor": 14.2}, {"step": "2 H* → H2*, with no saddle by assumption", "times": "3", "note": "Many starts of H2* fell apart as they relaxed on the learned potential PET-MAD, so the simulation lets it split and rejoin with no saddle, beside any path that has one. DFT didn't test that.", "reaction_energy_eV": {"rev-vdW-DF2": 0.82, "r²SCAN+rVV10": 0.85, "optB88-vdW": 0.79, "RPBE": 0.76}}, {"step": "H2* → H2(g)", "times": "3", "rev-vdW-DF2": [0.26, 0.26, 11.8, 12.2, 12.4], "r²SCAN+rVV10": [0.35, 0.35, 10.9, 11.4, 11.7], "optB88-vdW": [0.2, 0.2, 12.5, 12.7, 12.9], "RPBE": [0.0, 0.0, 13.0, 13.1, 13.1], "log10_prefactor": 14.4}, {"step": "Ni* → Ni(s)", "values": "as above"}]}, "by_thermodynamics": {"about": "Each reactant's most favourable overall reaction by itself or with the film, whatever its rate, among the calculated solids and this network's gases, by rev-vdW-DF2's free energy at 300 °C.", "NiCp2": {"reaction": "NiCp2(g) → Ni(s) + 15/2 C(s) + 5/2 CH4(g)", "electronic energy, and free energy at 200, 300 and 400 °C with each gas at 1 bar, in eV": {"rev-vdW-DF2": [-5.53, -6.18, -6.31, -6.42], "r²SCAN+rVV10": [-5.37, -6.02, -6.15, -6.26], "optB88-vdW": [-5.64, -6.3, -6.43, -6.54], "RPBE": [-4.35, -5.0, -5.13, -5.24]}, "agreement": "The functionals agree on the sign at 300 °C, where they differ by up to 1.30 eV, or 22% of its mean size."}, "chd": {"reaction": "chd(g) → 4 C(s) + 2 CH4(g)", "electronic energy, and free energy at 200, 300 and 400 °C with each gas at 1 bar, in eV": {"rev-vdW-DF2": [-2.61, -3.19, -3.29, -3.38], "r²SCAN+rVV10": [-2.76, -3.33, -3.44, -3.53], "optB88-vdW": [-2.65, -3.22, -3.32, -3.42], "RPBE": [-2.14, -2.71, -2.81, -2.91]}, "agreement": "The functionals agree on the sign at 300 °C, where they differ by up to 0.63 eV, or 20% of its mean size."}}, "decomposition_in_the_gas": {"method": "Single points in Gaussian bases in our DFT code, on PBE0-D3(BJ) structures, for the single steps that a search with the learned potential OrbMol-v2 found likeliest. Saddles have transition-state theory's rates, and bonds that break without one a ceiling, from rejoining at every collision. The rates are for 10 Pa of the vapour in 100 Pa of N2, and are forward ones alone, so less is lost where the products rejoin. Surfaces, chains and routes of several steps aren't counted, and can be far faster. Against 5 measured rates of silanes' and aluminium alkyls' eliminations at high pressure, the rates were off by a mean factor of 18.1 in ωB97M-V, 19.8 in PBE0-D3(BJ) and 86.0 in r²SCAN-D4. As free-energy barriers, in ωB97M-V, 8 differences between them of over 0.2 eV (0.68 on average) were 29% off, and 100% had the right sign. So ωB97M-V missed our pass mark (tenfold, with differences under 50% off and 85% right in sign). No transition metal's rate was checked, nor the slowing at low pressure. These rates aren't in the simulation.", "NiCp2": {"fastest_at_400_°C": "NiCp2 → NiCp + Cp", "doubts": ["Some of these results are doubtful; see the notes after them."], "log10 of a ceiling on the calculated channels' forward rate per second at 200, 300 and 400 °C": {"ωB97M-V": [-16.3, -10.0, -5.5], "PBE0-D3(BJ)": [-17.3, -10.8, -6.2], "r²SCAN-D4": [-20.6, -13.5, -8.5], "ωB97M(2)": [-19.8, -12.8, -7.9], "CCSD(T)": [-20.6, -13.5, -8.5]}, "notes_on_the_results": {"doubts": ["ωB97M-V's energy of NiCp2 → NiCp + Cp is 38 kJ/mol below CCSD(T)'s 390 (both electronic), so the main value is unsure."]}}, "chd": {"fastest_at_400_°C": "chd → cyclo[CH2CHCHCHCHCH] + H", "doubts": ["A molecule with a ring or a multiple bond often falls apart fastest by a shift of hydrogen, a retro-ene step or its ring's opening, which the total lacks."], "log10 of a ceiling on the calculated channels' forward rate per second at 200, 300 and 400 °C": {"ωB97M-V": [-17.9, -11.9, -7.6], "PBE0-D3(BJ)": [-15.8, -10.2, -6.2], "r²SCAN-D4": [-14.8, -9.3, -5.4], "ωB97M(2)": [-18.4, -12.3, -7.9], "CCSD(T)": [-18.5, -12.3, -8.0]}}}}, "simulated_growth": {"about": "Simulated every 25 °C. Growth is the metal's atoms a nm² in the last cycle, and counts from 0.15. It's unlimited, as in chemical vapour deposition, if it's over 30 or if a dose of the precursor by itself still deposits over a quarter as much after 200 to 1,900 s of it, on the shared steps, which lack any traps or routes that this cycle's add. That deposit may then still be changing, by tenfold or more. What one reactant deposits otherwise is named at about that share, and etching is a net loss of the metal. Such rates assume an endless supply of gas. Self-limited growth needn't be saturated, since the cycle may clear the residues that stop a reactant by itself. A window is where growth is self-limited, the metal's share of the deposit is within 9 at.% of the film's, the precursor doesn't go on depositing with its residues, and no foreign solid is named. One is named only if it's favoured at the end of every dose (in unlimited growth, of the precursor's), among the elements and the incomplete set of compounds, nearly all binary, that were calculated. The face also has to hold over one atom a nm² of each of its foreign elements, even if only in whole ligands, so a solid may be favoured within a window too. Of several, the one that gains most for each of its atoms is named, though another may be more stable. All four functionals put every checked deposition from a halide, a carbonyl or RuO4 too far uphill, by about half of its enthalpy's mean size, so a lack of growth, or etching, may be false even where they agree.", "doubt": "The precursor's carbon has no sink in the model's main runs, so any that stays shuts the face, and limits the growth by assumption. A lack of deposition by the precursor alone, or a window's upper end, is therefore no sign that it's stable. In the other limit, if its carbon can also become graphite with no barrier, which may be too easy, the precursor alone first goes on depositing at 275 °C in rev-vdW-DF2. Only bare C atoms and chains become graphite, so any other fragments can jam the face, and delay that by over 100 K. Whether rev-vdW-DF2 has a window rests on which adsorbates are assumed to crowd each other.", "rev-vdW-DF2": {"outcomes": {"50 to 525 °C": "self-limited growth, with solid C favoured", "550 to 650 °C": "no growth of Ni, with solid C favoured"}, "°C": [100, 150, 200, 250, 300, 350, 400], "Ni in a cycle": [3.0, 0.4, 0.41, 0.53, 0.69, 0.88, 0.82], "Ni from the precursor alone, with no sink for its carbon": [0, 0, 0, 0, 0, 0, 0], "Ni from the precursor alone, if its residues can form solids, and its carbon graphite, with no barrier": [0, 0, 0, 0, 2.0, 6.4, 100], "C left in broken ligands by its first dose": [15, 16, 16, 17, 17, 17, 17]}, "r²SCAN+rVV10": {"outcomes": {"50 °C": "self-limited growth", "75 to 100 °C": "self-limited growth, with solid C favoured", "125 °C": "self-limited growth", "150 to 450 °C": "self-limited growth, with solid C favoured", "475 to 650 °C": "no growth of Ni, with solid C favoured"}, "°C": [100, 150, 200, 250, 300, 350, 400], "Ni in a cycle": [0.73, 0.76, 0.72, 0.93, 0.99], "Ni from the precursor alone, with no sink for its carbon": [0.0055, 0, 0, 0, 0, 0, 0], "Ni from the precursor alone, if its residues can form solids, and its carbon graphite, with no barrier": [0.0056, 0, 0, 1.1, 3.1, 33, 460], "C left in broken ligands by its first dose": [13, 16, 17, 17, 17, 17, 17]}, "optB88-vdW": {"outcomes": {"50 to 525 °C": "self-limited growth, with solid C favoured", "550 to 650 °C": "no growth of Ni, with solid C favoured"}, "°C": [100, 150, 200, 250, 300, 350, 400], "Ni in a cycle": [1.4, 1.1, 1.1, 1.2, 1.3, 1.3, 1.1], "Ni from the precursor alone, with no sink for its carbon": [0, 0, 0, 0, 0, 0, 0], "Ni from the precursor alone, if its residues can form solids, and its carbon graphite, with no barrier": [0, 0, 0, 0, 1.9, 6.5, 92], "still_changing_in_the_last_cycle": "125 °C", "C left in broken ligands by its first dose": [14, 16, 16, 16, 16, 17, 17]}, "RPBE": {"outcomes": {"50 to 650 °C": "no growth of Ni"}, "°C": [100, 150, 200, 250, 300, 350, 400], "Ni in a cycle": [0, 0, 0, 0, 0, 0, 0], "Ni from the precursor alone, with no sink for its carbon": [0, 0, 0, 0, 0, 0, 0], "Ni from the precursor alone, if its residues can form solids, and its carbon graphite, with no barrier": [0, 0, 0, 0, 0, 0, 0], "C left in broken ligands by its first dose": [0, 0, 0, 0, 0, 0, 0], "at_400_°C_where_the_cycles_give_no_growth": {"left_on_each_nm2": {}, "most_limiting_step": "NiCp2* → Ni(Cp)* + (Cp)*, in the dose and purge of NiCp2. Its barrier on the bare face is 0.67 eV. Made ten times faster both ways, it raises the growth a few cycles later from 6.3e-06 to 5.7e-05, the most of 24 tried that pile up no residue. Over the last 20 of 200 more cycles the mean growth is 5.7e-05 with that haste, and 6.3e-06 without."}}, "rev-vdW-DF2, if every adsorbate crowds every other": {"50 to 75 °C": "self-limited growth", "100 to 575 °C": "self-limited growth, with solid C favoured", "600 to 650 °C": "no growth of Ni, with solid C favoured"}}, "one_simulated_cycle": {"about": "Cycle 7 of rev-vdW-DF2's simulation at 225 °C, on each nm². Only the largest amounts are given.", "doses": [{"dose": "NiCp2", "gases_given_off_less_taken_up": {"H2(g)": 1.4, "NiCp2(g)": -0.44, "CpH(g)": 0.017, "C6H6(g)": 0.0089}, "left_after_its_purge": {"CCHCHCCHC*": 1.4, "CCHCCHC*": 1.1, "CCHCHC*": 0.87, "CHCCHC*": 0.29, "CCHC*": 0.061}}, {"dose": "chd", "gases_given_off_less_taken_up": {"chd(g)": -13000000, "C6H6(g)": 13000000, "H2(g)": 13000000, "cyclo[CH2CH2CH2CH2CHCH](g)": 1.3, "CpH(g)": 0.62, "CH4(g)": 0.012}, "left_after_its_purge": {"CCHCHCCHC*": 0.78, "CCHCHC*": 0.73, "CHCCHCHC*": 0.7, "CCHCCHC*": 0.44, "CHCCHC*": 0.2, "CHC*": 0.11}}]}, "simulated_window_up_to_400_°C": {"rev-vdW-DF2": "none", "r²SCAN+rVV10": "50 and 125 °C", "optB88-vdW": "none", "RPBE": "none", "agreement": "The functionals disagree on whether there is one.", "rev-vdW-DF2, if every adsorbate crowds every other": "50 to 75 °C", "what the precursor's own deposition leaves of each window if its carbon can also become graphite with no barrier": {"r²SCAN+rVV10": "50 and 125 °C"}, "self-limited growth, without the window's other conditions": {"rev-vdW-DF2": "50 to 400 °C", "r²SCAN+rVV10": "50 to 400 °C", "optB88-vdW": "50 to 400 °C", "RPBE": "none"}}}